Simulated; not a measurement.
{"material": "Al₀.₉₃₇₅Ga₀.₀₆₂₅As/Si₀.₁₂₅Ge₀.₈₇₅ on GaAs(110)", "family": "junctions between semiconductors of different families", "design": {"substrate": "GaAs", "face": "110", "first": "Al0.9375Ga0.0625As", "second": "Si0.125Ge0.875"}, "junction": "Al₀.₉₃₇₅Ga₀.₀₆₂₅As/Si₀.₁₂₅Ge₀.₈₇₅ on GaAs(110)", "substrate": "GaAs", "face": "110", "method": "VASP. Each layer is strained to the substrate's lattice and relaxed in r²SCAN+rVV10. Its band edges are HSE06's, plus the shift that spin–orbit coupling gives the valence edge in r²SCAN. A superlattice of the two, relaxed in r²SCAN, lines them up. An alloy's conduction edge is the centre of its lowest unfolded valley. Its valence edge comes from the centre of its cell's three top levels, split again by the standard three-band formula, with its parents' calculated splitting under this strain and the cell's own strength of spin–orbit coupling.", "check_against_measurements": {"summary": "Against 14 measured junctions between families, the barrier for holes missed by 0.38 eV on average and by up to 0.75. Ten have germanium or its tin alloy as one side, six of them from one laboratory, and all ten steps came out too large in size. Only two join a III–V to a II–VI, and both came out about 0.2 eV too small. The other two, with silicon and copper chloride, came out 0.6 eV too small, and silicon-rich layers were left out of these rules after that was seen. Ten were measured on (001), where the offset depends on the interface's make-up, and all were calculated on (110). Barriers for electrons missed by 0.34 on average, their changes were no better than predicting none, and the gaps weren't scored.", "properties": {"barrier for holes": {"bar": "missed, with values 0.38 eV off on average against a bar of 0.34, though its error in a change is 0.17 where predicting no change has 0.49", "least_change_taken_as_resolved": "0.65 eV"}}, "failed": {"barrier for electrons": "an error in a change of 0.34 eV, against a bar of 0.17 and 0.33 for predicting no change"}}, "limits": "The atoms are at rest and the interfaces abrupt. Each layer is taken as coherent and uniform, whether or not it could be grown so. This method's gaps are mostly too small, by up to about 0.3 eV in cubic III–V compounds, 0.5 in cubic II–VI ones and 0.9 in ZnO, so it can close a narrow gap that is really open. Real interfaces between families mix and dope each other, which is left out. Against the centre of the top levels in cells of 256 atoms, in r²SCAN without spin–orbit coupling, an alloy's valence edge was mostly within 0.04 eV, but up to 0.12 too low in alloys of very unlike anions, whose highest, partly localised level lay up to 0.18 above it. The small cell also mixes the valleys, so the conduction edge can lie 0.3 eV above the cell's lowest level, and is then uncertain by about 0.1.", "definition": "A barrier is the step in energy that a carrier meets in passing from the first layer into the second, as the mean of the superlattice's two interfaces. For electrons it is the second layer's conduction edge less the first's, and for holes the first layer's valence edge less the second's.", "barriers_eV": {"HSE06": {"electrons": -0.069, "holes": -1.155}, "HSE06 with spin–orbit coupling": {"electrons": -0.069, "holes": -1.131}}, "alignment_as_calculated": "of type I, with both carriers in the second layer, though its smaller barrier is near enough to zero for the method's error to change the type", "first_layer": {"material": "Al0.9375Ga0.0625As", "cell": "one special quasirandom structure of 32 atoms", "unstrained_a_by_Vegards_law_A": 5.665, "mean_strain_in_plane_percent": -0.25, "strain_along_growth_axis_percent": 0.17, "mean_tensile_stress_in_plane_GPa": -0.4, "mean_bond_lengths_A": {"Al–As": 2.45, "Ga–As": 2.453}, "band_gap_eV": {"HSE06": 2.058, "HSE06 with spin–orbit coupling": 1.964}, "HSE06_valleys_above_conduction_edge_eV": {"X": [0.01, 0.01, 0.0], "Δ": [0.15, 0.15, 0.13], "L": [0.78, 0.78, 0.74, 0.74], "Γ": [0.74]}, "splitting_of_top_two_valence_bands_from_its_parents_under_this_strain_eV": 0.021, "small_cells_own_highest_level_above_the_valence_edge_eV": -0.002, "structure_before_relaxing": {"cell_A": [[7.992, 0.0, 0.0], [0.0, 11.302, 0.0], [0.0, 0.0, 8.023]], "symbols": ["Al", "As", "Al", "As", "Al", "As", "Al", "As", "Al", "As", "Al", "As", "Al", "As", "Al", "As", "Al", "As", "Al", "As", "Al", "As", "Al", "As", "Al", "As", "Al", "As", "Al", "As", "Ga", "As"], "positions_A": [[0.0, 0.0, 1.003], [0.0, 1.413, 3.009], [1.998, 2.826, 3.009], [1.998, 4.238, 1.003], [0.0, 0.0, 5.015], [0.0, 1.413, 7.02], [1.998, 2.826, 7.02], [1.998, 4.238, 5.015], [0.0, 5.651, 1.003], [0.0, 7.064, 3.009], [1.998, 8.476, 3.009], [1.998, 9.889, 1.003], [0.0, 5.651, 5.015], [0.0, 7.064, 7.02], [1.998, 8.476, 7.02], [1.998, 9.889, 5.015], [3.996, 0.0, 1.003], [3.996, 1.413, 3.009], [5.994, 2.826, 3.009], [5.994, 4.238, 1.003], [3.996, 0.0, 5.015], [3.996, 1.413, 7.02], [5.994, 2.826, 7.02], [5.994, 4.238, 5.015], [3.996, 5.651, 1.003], [3.996, 7.064, 3.009], [5.994, 8.476, 3.009], [5.994, 9.889, 1.003], [3.996, 5.651, 5.015], [3.996, 7.064, 7.02], [5.994, 8.476, 7.02], [5.994, 9.889, 5.015]]}, "structure_after_relaxing": {"cell_A": [[7.992, 0.0, 0.0], [0.0, 11.302, 0.0], [0.0, 0.0, 8.025]], "symbols": ["Al", "As", "Al", "As", "Al", "As", "Al", "As", "Al", "As", "Al", "As", "Al", "As", "Al", "As", "Al", "As", "Al", "As", "Al", "As", "Al", "As", "Al", "As", "Al", "As", "Al", "As", "Ga", "As"], "positions_A": [[0.001, 0.001, 1.002], [-0.001, 1.41, 3.009], [1.998, 2.827, 3.009], [1.998, 4.238, 1.002], [0.001, 0.001, 5.017], [-0.0, 1.412, 7.022], [1.998, 2.827, 7.022], [1.998, 4.238, 5.017], [-0.002, 5.653, 1.004], [0.0, 7.062, 3.009], [1.998, 8.478, 3.009], [1.998, 9.888, 1.004], [-0.002, 5.653, 5.015], [0.003, 7.061, 7.022], [1.998, 8.481, 7.022], [1.998, 9.888, 5.015], [3.995, 0.001, 1.002], [3.997, 1.41, 3.009], [5.994, 2.827, 3.009], [5.994, 4.237, 1.003], [3.995, 0.001, 5.017], [3.996, 1.412, 7.022], [5.994, 2.827, 7.022], [5.994, 4.237, 5.016], [3.997, 5.653, 1.004], [3.995, 7.062, 3.009], [5.994, 8.475, 3.009], [5.994, 9.889, 1.006], [3.997, 5.653, 5.015], [3.993, 7.061, 7.022], [5.994, 8.477, 7.022], [5.994, 9.889, 5.013]]}}, "second_layer": {"material": "Si0.125Ge0.875", "cell": "one special quasirandom structure of 32 atoms", "unstrained_a_by_Vegards_law_A": 5.623, "mean_strain_in_plane_percent": 0.5, "strain_along_growth_axis_percent": -0.26, "mean_tensile_stress_in_plane_GPa": 1.0, "mean_bond_lengths_A": {"Ge–Ge": 2.451, "Si–Ge": 2.413, "Si–Si": 2.372}, "band_gap_eV": {"HSE06": 0.834, "HSE06 with spin–orbit coupling": 0.764}, "HSE06_valleys_above_conduction_edge_eV": {"L": [0.02, 0.0, 0.09, 0.09], "Δ": [0.17, 0.16, 0.19], "X": [0.32, 0.29, 0.28], "Γ": [0.3]}, "splitting_of_top_two_valence_bands_from_its_parents_under_this_strain_eV": 0.042, "small_cells_own_highest_level_above_the_valence_edge_eV": 0.005, "structure_before_relaxing": {"cell_A": [[7.992, 0.0, 0.0], [0.0, 11.302, 0.0], [0.0, 0.0, 7.928]], "symbols": ["Si", "Si", "Ge", "Ge", "Ge", "Ge", "Ge", "Si", "Ge", "Ge", "Ge", "Ge", "Ge", "Ge", "Ge", "Si", "Ge", "Ge", "Ge", "Ge", "Ge", "Ge", "Ge", "Ge", "Ge", "Ge", "Ge", "Ge", "Ge", "Ge", "Ge", "Ge"], "positions_A": [[0.0, 0.0, 0.991], [0.0, 1.413, 2.973], [1.998, 2.826, 2.973], [1.998, 4.238, 0.991], [0.0, 0.0, 4.955], [0.0, 1.413, 6.937], [1.998, 2.826, 6.937], [1.998, 4.238, 4.955], [0.0, 5.651, 0.991], [0.0, 7.064, 2.973], [1.998, 8.476, 2.973], [1.998, 9.889, 0.991], [0.0, 5.651, 4.955], [0.0, 7.064, 6.937], [1.998, 8.476, 6.937], [1.998, 9.889, 4.955], [3.996, 0.0, 0.991], [3.996, 1.413, 2.973], [5.994, 2.826, 2.973], [5.994, 4.238, 0.991], [3.996, 0.0, 4.955], [3.996, 1.413, 6.937], [5.994, 2.826, 6.937], [5.994, 4.238, 4.955], [3.996, 5.651, 0.991], [3.996, 7.064, 2.973], [5.994, 8.476, 2.973], [5.994, 9.889, 0.991], [3.996, 5.651, 4.955], [3.996, 7.064, 6.937], [5.994, 8.476, 6.937], [5.994, 9.889, 4.955]]}, "structure_after_relaxing": {"cell_A": [[7.992, 0.0, 0.0], [0.0, 11.302, 0.0], [0.0, 0.0, 7.932]], "symbols": ["Si", "Si", "Ge", "Ge", "Ge", "Ge", "Ge", "Si", "Ge", "Ge", "Ge", "Ge", "Ge", "Ge", "Ge", "Si", "Ge", "Ge", "Ge", "Ge", "Ge", "Ge", "Ge", "Ge", "Ge", "Ge", "Ge", "Ge", "Ge", "Ge", "Ge", "Ge"], "positions_A": [[0.005, 0.027, 1.018], [0.009, 1.393, 2.957], [1.965, 2.816, 2.997], [1.994, 4.235, 0.996], [0.028, -0.003, 4.93], [0.009, 1.392, 6.958], [1.992, 2.84, 6.916], [1.99, 4.227, 4.952], [0.005, 5.655, 0.992], [0.009, 7.067, 2.983], [1.994, 8.504, 2.998], [1.966, 9.922, 0.996], [0.029, 5.625, 4.957], [0.01, 7.067, 6.932], [1.99, 8.51, 6.918], [1.993, 9.898, 4.954], [3.991, 0.004, 0.992], [3.987, 1.416, 2.982], [6.025, 2.786, 2.975], [5.998, 4.234, 0.996], [3.968, -0.025, 4.957], [3.986, 1.416, 6.932], [5.999, 2.809, 6.939], [6.003, 4.227, 4.953], [3.991, 5.649, 0.995], [3.987, 7.072, 2.979], [5.998, 8.474, 2.975], [6.025, 9.921, 0.996], [3.968, 5.619, 4.953], [3.987, 7.073, 6.936], [6.003, 8.48, 6.941], [5.998, 9.898, 4.954]]}}, "superlattice_before_relaxing": {"cell_A": [[7.992, 0.0, 0.0], [0.0, 11.302, 0.0], [0.0, 0.0, 31.913]], "symbols": ["Al", "As", "Al", "As", "Al", "As", "Al", "As", "Al", "As", "Al", "As", "Al", "As", "Al", "As", "Al", "As", "Al", "As", "Al", "As", "Al", "As", "Al", "As", "Al", "As", "Al", "As", "Ga", "As", "Al", "As", "Al", "As", "Al", "As", "Al", "As", "Al", "As", "Al", "As", "Al", "As", "Al", "As", "Al", "As", "Al", "As", "Al", "As", "Al", "As", "Al", "As", "Al", "As", "Al", "As", "Ga", "As", "Si", "Si", "Ge", "Ge", "Ge", "Ge", "Ge", "Si", "Ge", "Ge", "Ge", "Ge", "Ge", "Ge", "Ge", "Si", "Ge", "Ge", "Ge", "Ge", "Ge", "Ge", "Ge", "Ge", "Ge", "Ge", "Ge", "Ge", "Ge", "Ge", "Ge", "Ge", "Si", "Si", "Ge", "Ge", "Ge", "Ge", "Ge", "Si", "Ge", "Ge", "Ge", "Ge", "Ge", "Ge", "Ge", "Si", "Ge", "Ge", "Ge", "Ge", "Ge", "Ge", "Ge", "Ge", "Ge", "Ge", "Ge", "Ge", "Ge", "Ge", "Ge", "Ge"], "positions_A": [[0.001, 0.001, 1.002], [7.991, 1.41, 3.009], [1.998, 2.827, 3.009], [1.998, 4.238, 1.002], [0.001, 0.001, 5.017], [7.992, 1.412, 7.022], [1.998, 2.827, 7.022], [1.998, 4.238, 5.017], [7.99, 5.653, 1.004], [0.0, 7.062, 3.009], [1.998, 8.478, 3.009], [1.998, 9.888, 1.004], [7.99, 5.653, 5.015], [0.003, 7.061, 7.022], [1.998, 8.481, 7.022], [1.998, 9.888, 5.015], [3.995, 0.001, 1.002], [3.997, 1.41, 3.009], [5.994, 2.827, 3.009], [5.994, 4.237, 1.003], [3.995, 0.001, 5.017], [3.996, 1.412, 7.022], [5.994, 2.827, 7.022], [5.994, 4.237, 5.016], [3.997, 5.653, 1.004], [3.995, 7.062, 3.009], [5.994, 8.475, 3.009], [5.994, 9.889, 1.006], [3.997, 5.653, 5.015], [3.993, 7.061, 7.022], [5.994, 8.477, 7.022], [5.994, 9.889, 5.013], [0.001, 0.001, 9.027], [7.991, 1.41, 11.034], [1.998, 2.827, 11.034], [1.998, 4.238, 9.027], [0.001, 0.001, 13.042], [7.992, 1.412, 15.047], [1.998, 2.827, 15.047], [1.998, 4.238, 13.042], [7.99, 5.653, 9.029], [0.0, 7.062, 11.034], [1.998, 8.478, 11.034], [1.998, 9.888, 9.029], [7.99, 5.653, 13.04], [0.003, 7.061, 15.047], [1.998, 8.481, 15.047], [1.998, 9.888, 13.04], [3.995, 0.001, 9.027], [3.997, 1.41, 11.034], [5.994, 2.827, 11.034], [5.994, 4.237, 9.028], [3.995, 0.001, 13.042], [3.996, 1.412, 15.047], [5.994, 2.827, 15.047], [5.994, 4.237, 13.041], [3.997, 5.653, 9.029], [3.995, 7.062, 11.034], [5.994, 8.475, 11.035], [5.994, 9.889, 9.031], [3.997, 5.653, 13.04], [3.993, 7.061, 15.047], [5.994, 8.477, 15.047], [5.994, 9.889, 13.038], [0.005, 0.027, 17.068], [0.009, 1.393, 19.007], [1.965, 2.816, 19.047], [1.994, 4.235, 17.046], [0.028, 11.299, 20.98], [0.009, 1.392, 23.009], [1.992, 2.84, 22.967], [1.99, 4.227, 21.002], [0.005, 5.655, 17.042], [0.009, 7.067, 19.033], [1.994, 8.504, 19.048], [1.966, 9.922, 17.046], [0.029, 5.625, 21.007], [0.01, 7.067, 22.982], [1.99, 8.51, 22.968], [1.993, 9.898, 21.004], [3.991, 0.004, 17.042], [3.987, 1.416, 19.032], [6.025, 2.786, 19.025], [5.998, 4.234, 17.046], [3.968, 11.277, 21.007], [3.986, 1.416, 22.982], [5.999, 2.809, 22.989], [6.003, 4.227, 21.003], [3.991, 5.649, 17.045], [3.987, 7.072, 19.029], [5.998, 8.474, 19.025], [6.025, 9.921, 17.047], [3.968, 5.619, 21.003], [3.987, 7.073, 22.986], [6.003, 8.48, 22.991], [5.998, 9.898, 21.004], [0.005, 0.027, 24.999], [0.009, 1.393, 26.939], [1.965, 2.816, 26.978], [1.994, 4.235, 24.977], [0.028, 11.299, 28.912], [0.009, 1.392, 30.94], [1.992, 2.84, 30.898], [1.99, 4.227, 28.933], [0.005, 5.655, 24.973], [0.009, 7.067, 26.965], [1.994, 8.504, 26.979], [1.966, 9.922, 24.978], [0.029, 5.625, 28.939], [0.01, 7.067, 30.913], [1.99, 8.51, 30.9], [1.993, 9.898, 28.935], [3.991, 0.004, 24.974], [3.987, 1.416, 26.964], [6.025, 2.786, 26.957], [5.998, 4.234, 24.977], [3.968, 11.277, 28.939], [3.986, 1.416, 30.914], [5.999, 2.809, 30.921], [6.003, 4.227, 28.934], [3.991, 5.649, 24.977], [3.987, 7.072, 26.961], [5.998, 8.474, 26.957], [6.025, 9.921, 24.978], [3.968, 5.619, 28.935], [3.987, 7.073, 30.917], [6.003, 8.48, 30.922], [5.998, 9.898, 28.936]]}, "superlattice_after_relaxing": {"cell_A": [[7.992, 0.0, 0.0], [0.0, 11.302, 0.0], [0.0, 0.0, 31.913]], "symbols": ["Al", "As", "Al", "As", "Al", "As", "Al", "As", "Al", "As", "Al", "As", "Al", "As", "Al", "As", "Al", "As", "Al", "As", "Al", "As", "Al", "As", "Al", "As", "Al", "As", "Al", "As", "Ga", "As", "Al", "As", "Al", "As", "Al", "As", "Al", "As", "Al", "As", "Al", "As", "Al", "As", "Al", "As", "Al", "As", "Al", "As", "Al", "As", "Al", "As", "Al", "As", "Al", "As", "Al", "As", "Ga", "As", "Si", "Si", "Ge", "Ge", "Ge", "Ge", "Ge", "Si", "Ge", "Ge", "Ge", "Ge", "Ge", "Ge", "Ge", "Si", "Ge", "Ge", "Ge", "Ge", "Ge", "Ge", "Ge", "Ge", "Ge", "Ge", "Ge", "Ge", "Ge", "Ge", "Ge", "Ge", "Si", "Si", "Ge", "Ge", "Ge", "Ge", "Ge", "Si", "Ge", "Ge", "Ge", "Ge", "Ge", "Ge", "Ge", "Si", "Ge", "Ge", "Ge", "Ge", "Ge", "Ge", "Ge", "Ge", "Ge", "Ge", "Ge", "Ge", "Ge", "Ge", "Ge", "Ge"], "positions_A": [[0.003, -0.04, 0.998], [7.99, 1.328, 3.035], [1.998, 2.737, 3.016], [1.998, 4.184, 1.026], [0.001, -0.075, 5.037], [7.992, 1.337, 7.039], [1.998, 2.752, 7.021], [1.997, 4.161, 5.015], [7.994, 5.613, 1.015], [-0.002, 6.982, 3.046], [1.998, 8.388, 3.017], [1.999, 9.832, 1.025], [7.99, 5.575, 5.039], [0.004, 6.988, 7.036], [1.997, 8.408, 7.02], [1.998, 9.814, 5.013], [3.993, -0.038, 1.014], [3.998, 1.33, 3.045], [5.994, 2.742, 3.018], [5.993, 4.184, 1.026], [3.995, -0.076, 5.04], [3.995, 1.338, 7.036], [5.994, 2.751, 7.022], [5.994, 4.161, 5.018], [3.993, 5.616, 1.008], [3.997, 6.981, 3.043], [5.994, 8.392, 3.021], [5.993, 9.833, 1.026], [3.997, 5.575, 5.038], [3.992, 6.988, 7.037], [5.994, 8.404, 7.021], [5.994, 9.817, 5.015], [0.001, -0.073, 9.041], [7.992, 1.337, 11.053], [1.998, 2.753, 11.021], [1.997, 4.165, 9.02], [-0.001, -0.093, 13.05], [7.99, 1.337, 15.065], [1.996, 2.781, 15.046], [1.998, 4.16, 13.021], [7.99, 5.578, 9.034], [0.0, 6.988, 11.036], [1.998, 8.4, 11.019], [1.998, 9.815, 9.022], [7.989, 5.568, 13.033], [-0.005, 7.018, 15.014], [1.99, 8.45, 15.055], [1.999, 9.807, 13.015], [3.995, -0.074, 9.032], [3.996, 1.338, 11.034], [5.993, 2.751, 11.018], [5.994, 4.163, 9.02], [3.997, -0.088, 13.027], [3.997, 1.36, 15.009], [5.996, 2.785, 15.043], [5.994, 4.157, 13.014], [3.997, 5.578, 9.037], [3.996, 6.986, 11.042], [5.994, 8.397, 11.021], [5.994, 9.816, 9.026], [3.999, 5.574, 13.047], [4.002, 7.032, 15.034], [6.003, 8.477, 15.08], [5.993, 9.807, 13.012], [0.007, 0.06, 17.098], [0.008, 1.484, 18.996], [1.964, 2.909, 19.052], [1.994, 4.257, 17.008], [0.028, 11.378, 20.964], [0.009, 1.471, 22.994], [1.992, 2.92, 22.971], [1.99, 4.306, 21.008], [0.003, 5.675, 17.074], [0.012, 7.158, 19.018], [1.993, 8.599, 19.055], [1.952, 9.948, 17.012], [0.029, 5.704, 20.992], [0.01, 7.145, 22.97], [1.99, 8.59, 22.973], [1.993, 9.978, 21.011], [3.987, 0.02, 17.075], [3.987, 1.509, 19.016], [6.027, 2.877, 19.024], [5.999, 4.261, 17.006], [3.968, 11.357, 20.99], [3.986, 1.495, 22.971], [6.0, 2.889, 22.993], [6.003, 4.306, 21.006], [3.993, 5.668, 17.085], [3.983, 7.164, 19.016], [5.997, 8.559, 19.026], [6.035, 9.959, 17.02], [3.968, 5.698, 20.988], [3.987, 7.151, 22.974], [6.003, 8.559, 22.993], [5.999, 9.977, 21.006], [0.006, 0.107, 24.983], [0.009, 1.473, 26.916], [1.965, 2.895, 26.986], [1.994, 4.314, 24.983], [0.029, 11.395, 28.887], [0.013, 1.436, 30.936], [1.997, 2.869, 30.851], [1.991, 4.324, 28.934], [0.006, 5.737, 24.966], [0.009, 7.149, 26.958], [1.994, 8.585, 26.988], [1.966, 10.002, 24.983], [0.029, 5.721, 28.937], [0.014, 7.088, 30.962], [1.996, 8.521, 30.846], [1.993, 9.994, 28.939], [3.991, 0.084, 24.965], [3.988, 1.496, 26.956], [6.027, 2.867, 26.966], [5.999, 4.314, 24.984], [3.967, 11.373, 28.937], [3.982, 1.438, 30.962], [5.994, 2.832, 30.874], [6.002, 4.325, 28.939], [3.991, 5.73, 24.968], [3.987, 7.156, 26.948], [5.999, 8.557, 26.968], [6.027, 10.001, 24.983], [3.967, 5.711, 28.919], [3.983, 7.086, 30.947], [5.996, 8.484, 30.87], [5.999, 9.994, 28.945]]}, "run_times": ["r²SCAN+rVV10 relaxation of a strained layer in VASP, 2 runs (32 atoms): 489 to 2,662 s each on 16 vCPUs (AMD EPYC).", "r²SCAN and HSE06 levels of a strained layer in VASP, 2 runs (32 atoms): 595 to 2,656 s each on 16 vCPUs (AMD EPYC).", "r²SCAN levels of a strained layer, without and with spin–orbit coupling, in VASP, 2 runs (32 atoms): 236 to 1,233 s each on 16 vCPUs (AMD EPYC).", "r²SCAN relaxation of the superlattice in VASP (128 atoms): 1,254 s on 60 vCPUs (AMD EPYC)."]}